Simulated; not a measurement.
{"formula": "Mg2MnIn3S8", "space_group": "C2/m", "property": "lattice thermal conductivity", "of": {"temperature_K": 600}, "method": {"name": "the phonons' Boltzmann equation with three-phonon, four-phonon and isotope scattering but none by electrons or spins, and wave-like tunnelling between branches, on forces from r²SCAN", "program": "The DFT code, phono3py 4.13 and FourPhonon 1.3, with our own scripts for the force constants", "known_error": "In our test of r²SCAN near 300 K on 7 crystals with such strongly damped phonons, it was typically a factor of 1.4 from the measured value, and mostly too low. None of those was a metal or a magnet, or held hydrogen."}, "notes": ["The crystal is taken as perfectly ordered, and any mixing of its elements on one kind of site, as in a solid solution, would usually lower the conductivity, and greatly if their masses differ widely.", "The conductivity is a mean over directions, for the perfect lattice as it is at 0 K, whether or not that survives to this temperature.", "The force constants were fitted to the forces in 50 randomly displaced supercells, without the long-range forces of Born charges, which need a gap.", "The forces are those of the ferromagnetic state that was calculated, at 0 K. Heat that the spins carry is left out, and so is their scattering of phonons. That scattering would lower the lattice's part, above all where the spins are disordered.", "In r²SCAN the crystal has no gap, or one of under 0.1 eV. Heat that electrons carry, which is most of a good metal's, is left out, and so is their scattering of phonons. In our test, InAs, InSb and black phosphorus, whose calculated gaps are under 0.1 eV, came within 13% of their measured conductivities. Cu, TiC and θ-TaN came within 15% of the lattice's part in published calculations that have that scattering, but W was 4 times as high. Al was about 2 to 3.5 times as high as published even without it. TiN, HfN, TaC and NbC, which were checked for their high values, were 4 to 9 times as high as published lattice parts.", "The strongest bonds set the cubic forces' share, which says little of a loosely held atom.", "The carriers' medians are weighted by the heat that each mode carries, and that of the free path needn't be the product of the other two. These medians follow whichever modes still carry the heat, so more scattering can raise them.", "Branches are counted from the lowest at each wavevector.", "The phonons' mesh has 490 wavevectors, and a listed mode's share of the heat is that of all its equivalent wavevectors together. The modes nearest Γ also stand for the longer waves that the mesh misses, so their shares, and those of the lowest frequencies, depend on the mesh.", "Tunnelling between branches is in the conductivity, and is left out of the shares of the heat and of the medians.", "An element's sites are numbered in the order in which the structure lists them.", "The heat capacity and the diffusivity too are the vibrations' alone.", "The supercells' electrons are smeared by 0.2 eV, which weakens any anomaly that comes from the Fermi surface.", "Wavevectors q are in the reciprocal axes of the conventional cell.", "The remaining notes are on the crystal's structure and ground state.", "r²SCAN can give a metal moments that are too large, or that the real one lacks, and can choose the wrong order."], "caution": "Some of these results are doubtful; see the notes after them.", "values": {"conductivity_W_per_m_K": 2.2, "conductivity_by_axis_W_per_m_K": {"a": 1.9, "b": 2.4, "c": 2.1}, "principal_conductivities_W_per_m_K": [1.9, 2.2, 2.4], "isotopically_pure_conductivity_W_per_m_K": 2.2, "conductivity_in_100_nm_grains_W_per_m_K": 1.5, "conductivity_by_axis_within_one_100_nm_grain_W_per_m_K": {"a": 1.3, "b": 1.7, "c": 1.5}, "frequency_below_which_heat_is_carried_in_100_nm_grains_cm-1": {"50%": 48, "90%": 169}, "percent_of_heat_by_the_lowest_three_branches_in_100_nm_grains": 71, "lattice_thermal_diffusivity_mm2_per_s": 1.2, "isochoric_heat_capacity_MJ_per_m3_K": 1.85, "heat_carriers": {"median_free_path_nm": 39, "median_speed_km_per_s": 2.9, "median_lifetime_ps": 11, "percent_of_heat_capacity_that_carries_half_the_heat": 0.38}, "frequency_below_which_heat_is_carried_cm-1": {"50%": 38, "90%": 110}, "percent_of_heat_by_frequency_cm-1": {"0 to 20": 18, "20 to 40": 33, "40 to 60": 27, "60 to 80": 8, "80 to 100": 3, "100 to 120": 3, "120 to 140": 1, "140 to 160": 1, "160 to 180": 1, "180 to 200": 1, "over 200": 5}, "percent_of_heat_by_branch": {"1": 24, "2": 38, "3": 18, "4": 2, "5": 1, "6": 4, "7 to 42": 13}, "modes_that_carry_the_most_heat": [{"branch": 2, "at": "q = (1/5, 0, 0)", "equivalent_wavevectors": 2, "frequency_cm-1": 19, "speed_km_per_s": 3.0, "lifetime_ps": 80, "percent_of_heat": 3.6}, {"branch": 3, "at": "q = (0, 1/7, 0)", "equivalent_wavevectors": 2, "frequency_cm-1": 35, "speed_km_per_s": 5.2, "lifetime_ps": 23, "percent_of_heat": 3.5}, {"branch": 2, "at": "q = (0, 1/7, 0)", "equivalent_wavevectors": 2, "frequency_cm-1": 20, "speed_km_per_s": 3.0, "lifetime_ps": 63, "percent_of_heat": 3.3}, {"branch": 2, "at": "q = (1/5, 1/7, −1/7)", "equivalent_wavevectors": 4, "frequency_cm-1": 29, "speed_km_per_s": 3.0, "lifetime_ps": 39, "percent_of_heat": 3.3}, {"branch": 1, "at": "q = (1/5, 0, 0)", "equivalent_wavevectors": 2, "frequency_cm-1": 18, "speed_km_per_s": 3.0, "lifetime_ps": 72, "percent_of_heat": 3.2}, {"branch": 3, "at": "q = (1/5, 0, −1/7)", "equivalent_wavevectors": 2, "frequency_cm-1": 37, "speed_km_per_s": 5.3, "lifetime_ps": 18, "percent_of_heat": 2.9}, {"branch": 2, "at": "q = (0, 1/7, 1/7)", "equivalent_wavevectors": 4, "frequency_cm-1": 32, "speed_km_per_s": 3.0, "lifetime_ps": 33, "percent_of_heat": 2.7}, {"branch": 1, "at": "q = (1/5, 1/7, −1/7)", "equivalent_wavevectors": 4, "frequency_cm-1": 26, "speed_km_per_s": 3.1, "lifetime_ps": 29, "percent_of_heat": 2.7}], "heat_capacity_weighted_anharmonic_linewidth_percent_of_frequency": 5.1, "cubic_forces_at_classical_thermal_displacements_percent_of_harmonic": 27, "four_phonon_percent_of_heat_carrying_phonons_scattering": 12, "tunnelling_percent_of_conductivity": 16}, "structure": {"cell": {"a": 13.19, "b": 7.498, "c": 7.427, "beta": 123.8}, "sites": [["Mg", "4i", 0.3783, 0, 0.6306], ["Mn", "2a", 0, 0, 0], ["In", "2c", 0, 0, 0.5], ["In", "4e", 0.25, 0.25, 0], ["S", "4i", 0.2381, 0, 0.7475], ["S", "4i", 0.2465, 0, 0.2358], ["S", "8j", 0.0073, 0.2274, 0.776]], "relaxed_in": "r²SCAN", "starting_structure": "a calculated one from the Materials Project"}, "ground_state": {"method": "r²SCAN", "program": "dft", "energy_above_hull_meV_per_atom": 32, "magnetic_order": "ferromagnetic"}, "notes_on_the_results": {"notes": ["The direction of the lowest principal value lies 10° from a.", "The conductivity would be 12% higher without four-phonon scattering, and unchanged in the relaxation-time approximation.", "Our own correction for the longest sound waves, which phono3py's mesh samples poorly, gives 16% of the conductivity.", "The grains' walls are taken to scatter every phonon. The conductivity in grains includes 0.34 W/(m K) of tunnelling, which was calculated again with the walls' scattering added to the modes' widths. The values by axis within one grain include tunnelling.", "Tunnelling isn't calculated again for the mean values without four-phonon scattering and with one isotope of each element, but is held at 0.34 W/(m K).", "By the fitted force constants, the lowest optical mode at Γ is 54 cm⁻¹, with 88% of its kinetic energy on In (62% on In2 and 26% on In1) and 12% on S; and the lowest mode of the waves that double the cell, at q = (1, 0, 1/2), is 43 cm⁻¹, moving the atoms mostly along b, with 70% of its kinetic energy on In (47% on In2 and 23% on In1) and 28% on S (12% on S1). A mode can be low because its atoms are heavy, so these shares needn't show which atom is held most loosely.", "At 600 K its phonons are strongly damped. Heat then also shifts their frequencies, which is left out, and can change the value by a third or more.", "A separate calculation of its harmonic spectrum, by frozen waves, found no imaginary mode at its own wavevectors.", "The remaining notes are on the crystal's structure and ground state.", "The crystal's relaxation began in space group R-3m with 14 atoms in the primitive cell, and didn't keep that symmetry.", "The ground state's bands, in r²SCAN, touch or overlap only slightly, and that functional can close a real gap."]}, "run_times": {"this_property": ["Drawing of randomly displaced supercells: 3 s on 4 vCPUs (AMD EPYC).", "r²SCAN single point, 54 runs (spin-polarised): from 41 s (84 atoms, 2×2×2 k-mesh) to 4.6 min (140 atoms, 16 k-points) on 16 vCPUs (AMD EPYC), summing to 1.9 h.", "phono3py and FourPhonon, phonon Boltzmann transport with three-phonon scattering and randomly sampled four-phonon processes, after a fit of force constants to given forces (14 atoms, 490 three-phonon q-points): 6.7 min on 16 vCPUs (AMD EPYC).", "Together these used 32 vCPU-hours."]}}